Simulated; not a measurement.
{"formula": "Nb10Si6C", "space_group": "P-31m", "property": "electron–phonon coupling and superconductivity", "method": {"name": "Harmonic phonons and their coupling to the electrons by linear response in r²SCAN, without spin–orbit coupling, and then the isotropic Eliashberg equations, with an assumed μ* of 0.13, the conventional value (arXiv:cond-mat/9604124), which we take at the phonons' root mean square energy", "program": "dft", "known_error": "In our tests on 39 superconductors it gave 0.3 to 5.5 times the measured transition temperature, and typically 1.3 times, on 20 its λ was typically 1.5 times the value inferred from experiment, and a few metals that hardly superconduct, or don't, got transitions of up to 12 K."}, "notes": ["The mesh of phonons stands for a supercell 15 Å wide. The electrons' smearing of 0.4 eV, with which the phonons were calculated, can hide a weak charge-density wave. For the sums over the Fermi surface, the phonons and their coupling were interpolated onto a much denser mesh.", "Our own script gets the gap at 0 K, which is Δ and not 2Δ, from the isotropic transition by Mitrović's fit, the coherence length from that gap, and the penetration depth from λ and the plasma energy, as means over directions for a crystal without defects."], "caution": "Some of these results are doubtful; see the notes after them.", "structure": {"cell": {"a": 7.566, "c": 5.248}, "sites": [["Nb", "2c", "1/3", "2/3", 0], ["Nb", "2d", "1/3", "2/3", 0.5], ["Nb", "6k", 0.2415, 0, 0.2441], ["Si", "6k", 0.3998, 0, 0.7412], ["C", "1a", 0, 0, 0]], "relaxed_in": "r²SCAN", "starting_structure": "a guess, made by putting other elements into another crystal's structure, and relaxing or resizing it with learned potentials"}, "values": {"electron_phonon_coupling_lambda": 0.47, "lambda_by_the_element_that_moves": {"Nb": 0.36, "Si": 0.1, "C": 0.01}, "three_lowest_branches_share_of_lambda_percent": 9, "most_strongly_coupled_share_of_the_zone_that_gives_half_of_lambda_percent": 48, "superconducting_temperature_K": 1.3, "superconducting_temperature_at_other_mu_star_K": {"0.10": 2.4, "0.16": 0.63}, "superconducting_temperature_anisotropic_K": 1.4, "superconducting_temperature_by_mcmillans_formula_K": 1.5, "superconducting_temperature_by_allen_and_dynes_formula_K": 1.5, "superconducting_gap_meV": 0.2, "gap_spread_percent": 31, "london_penetration_depth_nm": 71, "coherence_length_nm": 260, "sommerfeld_coefficient_with_phonon_enhancement_mJ_per_K2_per_mol_of_formula_units": 29, "states_of_both_spins_at_fermi_level_per_eV_per_atom": 0.49, "plasma_energy_eV": 3.4, "root_mean_square_fermi_speed_1e6_m_per_s": 0.37, "coupling_weighted_logarithmic_mean_phonon_energy_meV": 23, "coupling_weighted_root_mean_square_phonon_energy_meV": 27, "lambda_times_mean_square_phonon_energy_meV2": 350, "phonon_energy_below_which_half_of_lambda_lies_meV": 21, "highest_phonon_energy_meV": 71}, "ground_state": {"method": "r²SCAN", "program": "dft", "energy_above_hull_meV_per_atom": 0, "magnetic_order": "none"}, "notes_on_the_results": {"notes": ["The anisotropic transition temperature is from equations that let the gap vary over the Fermi surface, and follow the density of states away from the Fermi level. At a quarter of that temperature, the middle 90% of the states at the Fermi level have gaps of 0.17 to 0.24 meV, a spread of 31% of their mean.", "With an eighth of the points on the mesh for the Fermi surface, λ comes out within 1%, and the transition within 0.1 K. The full mesh's density of states is within 3% of the converged one. The phonons' own mesh wasn't refined. At q = (0, 0, 0.5) and q = (0.5, 0, 0.5) in the reciprocal axes of the cell that is given, where a distortion would double the primitive cell, the phonons are merely interpolated, so an instability there could be missed."]}, "run_times": {"this_property": ["r²SCAN single point (17 atoms, 45 k-points): 9 s on 4 vCPUs (AMD EPYC).", "r²SCAN single point (17 atoms, 490 k-points): 9 s on 16 vCPUs (AMD EPYC).", "r²SCAN relaxation (17 atoms, 175 k-points, 2 steps): 7 s on 16 vCPUs (AMD EPYC).", "r²SCAN DFPT electron–phonon coupling with its ground state, Boltzmann resistivity and Eliashberg equations (17 atoms, 96 k-points, 12-point q-mesh, 2,592-point fine k- and q-mesh): 21 min on 60 vCPUs (Intel Xeon).", "Together these used 21 vCPU-hours."]}}